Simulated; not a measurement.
{"formula": "VCr2Mn", "space_group": "Immm", "property": "relaxed structure and formation energy", "method": {"name": "r²SCAN", "program": "dft", "known_error": "On magnetic metals in our tests, it missed measured formation enthalpies by 0.08 eV per atom and volumes by 2% on average. Its competing phases and elements may have used any of our builds. Put on one zero, their energies agreed within 0.13 meV per atom in nine of ten, but about one magnetic run in fifty ended in another state."}, "notes": ["A learned potential took the relaxation's first steps, and DFT finished it. No distortion of lower symmetry was looked for, except any that an order of spins or orbitals brings, so the crystal may be unstable against one.", "The hull is built from a list of measured and predicted phases of these elements, in the same method. Most of those were relaxed by a learned potential and then loosely by DFT, which in a few left the potential's cell as it was.", "In our tests the cohesive energies of 22 transition metals missed by 0.4 eV per atom on average, and a compound carries its elements' errors in proportion.", "The states at the Fermi level are averaged over about 0.1 eV.", "The formation energy is relative to bcc V, antiferromagnetic bcc Cr and antiferromagnetic δ-Mn (lower in r²SCAN than its usual form).", "r²SCAN puts the magnetic metals Cr, Fe and Co too low in energy beside many of their compounds, so one that has been made can seem unstable, most of all where that element is among its competing phases. In our tests, the formation energies of CoSb, Co₂P, Zr₂Co, HfCo₂, FeGe, FeSi and Cr₃Si lay about 0.1 to 0.2 eV per atom above measured ones, but those of Pt's alloys with Cr or Fe (CrPt₃, FePt, FePt₃ and Fe₃Pt) lay about as far below.", "r²SCAN can give a metal moments that are too large, or that the real one lacks, and can choose the wrong order."], "values": {"formation_energy_eV_per_atom": -0.084, "energy_above_hull_meV_per_atom": 28, "cohesive_energy_eV_per_atom": 3.8, "band_gap_eV": 0.0, "states_at_fermi_level_per_eV_per_atom": 0.17, "unenhanced_sommerfeld_coefficient_mJ_per_K2_per_mol_of_atoms": 0.39, "density_g_per_cm3": 6.61, "volume_Å3_per_atom": 13.19, "magnetic_order": "antiferromagnetic", "kind_of_order_is_decided_in_this_method": true, "net_moment_μB_per_formula_unit": 0.0, "dimensions_of_bonding": 3, "is_polar": false, "nearest_neighbours_Å": {"V–Cr": 2.56, "V–Mn": 2.57}, "neighbours": {"V": "8 Cr (4 at 2.56 and 4 at 2.99 Å), 4 Mn at 2.57 Å and 2 V at 3.00 Å", "Cr": "4 V (2 at 2.56 and 2 at 2.99 Å), 6 Cr (4 at 2.57 and 2 at 3.00 Å) and 4 Mn (2 at 2.61 and 2 at 2.94 Å)", "Mn": "4 V at 2.57 Å, 8 Cr (4 at 2.61 and 4 at 2.94 Å) and 2 Mn at 3.00 Å"}, "lowest_mixture_of_other_formulas": [{"formula": "VMn", "space_group": "Pm-3m", "share_of_atoms": 0.5, "formation_energy_eV_per_atom": -0.224, "structure_is_from": "the Materials Project"}, {"formula": "Cr", "share_of_atoms": 0.5}], "energy_above_that_mixture_meV_per_atom": 28}, "structure": {"cell": {"a": 3, "b": 4.184, "c": 8.406}, "sites": [["V", "2a", 0, 0, 0], ["Cr", "4j", 0.5, 0, 0.2463], ["Mn", "2c", 0.5, 0.5, 0]], "relaxed_in": "r²SCAN", "before_relaxation": {"source": "a calculated one from the Alexandria database", "space_group": "Immm", "cell": {"a": 2.867, "b": 4.016, "c": 8.158}, "sites": [["V", "2a", 0, 0, 0], ["Cr", "4j", 0.5, 0, 0.2506], ["Mn", "2c", 0.5, 0.5, 0]]}}, "notes_on_the_results": {"notes": ["Another structure of this formula, one from OQMD in space group F-43m, lies 2 meV per atom above the crystal, which counts as a tie, and has nearly the same volume.", "Its electrons could fill whole bands, but these overlap the next by at least 1.20 eV."]}, "run_times": {"relaxation_and_ground_state": ["The learned potential PET-OMat, first guess at the structure, which DFT may not use (4 atoms): 7 s on 4 vCPUs (Intel Xeon).", "r²SCAN single point, 16 runs: from 9 s (4 atoms, 1,024 k-points, light settings) to 55 s (8 atoms, 480 k-points, spin-polarised, light settings) on 4 vCPUs (Intel Xeon), summing to 6.4 min.", "r²SCAN single point, 8 runs (8 atoms, spin-polarised): from 5 s (840 k-points) to 23 s (512 k-points, light settings) on 16 vCPUs, summing to 2.2 min.", "r²SCAN relaxation (4 atoms, 960 k-points, 7 steps): 20 s on 4 vCPUs (Intel Xeon).", "r²SCAN relaxation, 5 runs: from 8 s (8 atoms, 420 k-points, spin-polarised, 8 steps) to 27 s (8 atoms, 378 k-points, spin-polarised, 7 steps) on 16 vCPUs, summing to 74 s.", "r²SCAN single point, 6 runs (4 atoms, spin-polarised): from 64 s to 86 s (both of those: 960 k-points, light settings) on 4 vCPUs (Intel Xeon), summing to 7.3 min.", "r²SCAN single point (8 atoms, 480 k-points, spin-polarised, light settings): 44 s on 16 vCPUs (AMD EPYC).", "r²SCAN single point with band energies (8 atoms, 840 k-points, bands at 366 k-points, spin-polarised): 10 s on 16 vCPUs (AMD EPYC).", "Together these used 2.1 vCPU-hours."]}}